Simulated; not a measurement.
{"formula": "La2In8Sn", "space_group": "P4/mmm", "property": "electric field gradients and quadrupole couplings", "method": {"name": "r²SCAN", "program": "dft", "known_error": "In our tests on 74 crystals, 83 quadrupole couplings of various elements lay typically 10% from the measured ones, and within 25% four times in five, though small ones can be far off."}, "notes": ["The gradients are for atoms at rest. Vzz is the tensor's principal value of largest size. A coupling is the size of eQVzz/h, for the isotope's tabulated quadrupole moment Q (Stone, IAEA, INDC(NDS)-0833, 2021). A site's number counts its element's sites in the structure's order.", "Spin–orbit coupling is left out, which can move the gradients at and beside In and Sn. In our tests it moved some heavy elements' by next to nothing, and Bi's in Bi₂Se₃ by over half."], "caution": "Some of these results are doubtful; see the notes after them.", "values": {"sites": {"La": {"Vzz_1e21_V_per_m2": 2.92, "asymmetry": 0.0, "isotope": "139La", "quadrupole_coupling_size_MHz": 14.6, "highest_NQR_line_MHz": 3.12}, "In1": {"Vzz_1e21_V_per_m2": 10.8, "asymmetry": 0.25, "Vzz_axis": "at right angles to c", "isotope": "115In", "quadrupole_coupling_size_MHz": 202, "highest_NQR_line_MHz": 33.5}, "In2": {"Vzz_1e21_V_per_m2": 11.9, "asymmetry": 0.0, "Vzz_axis": "along c", "isotope": "115In", "quadrupole_coupling_size_MHz": 222, "highest_NQR_line_MHz": 37.0}, "In3": {"Vzz_1e21_V_per_m2": -6.59, "asymmetry": 0.65, "Vzz_axis": "at right angles to c", "isotope": "115In", "quadrupole_coupling_size_MHz": 123, "highest_NQR_line_MHz": 19.8}, "Sn": {"Vzz_1e21_V_per_m2": 10.1, "asymmetry": 0.0}}}, "structure": {"cell": {"a": 4.692, "c": 14.05}, "sites": [["La", "2g", 0, 0, 0.3267], ["In", "2e", 0, 0.5, 0.5], ["In", "2h", 0.5, 0.5, 0.3331], ["In", "4i", 0, 0.5, 0.1498], ["Sn", "1a", 0, 0, 0]], "relaxed_in": "r²SCAN", "starting_structure": "a calculated one from the Alexandria database"}, "ground_state": {"method": "r²SCAN", "program": "dft", "energy_above_hull_meV_per_atom": 83, "magnetic_order": "none"}, "notes_on_the_results": {"notes": ["By Löwdin's projections, In1's p orbital along the axis of Vzz holds 0.55 electrons, and the two across it 0.69 each on average; In2's p orbital along the axis of Vzz holds 0.53 electrons, and the two across it 0.68 each on average; In3's p orbital along the axis of Vzz holds 0.64 electrons, and the two across it 0.57 each on average. These counts move charge from anions to cations, so they compare only between sites with like neighbours, and to about 0.03 electron. In our tests an imbalance of under 0.2 electron followed the gradient poorly.", "At La and Sn, a coarser mesh of k-points may change the gradient by up to a quarter, or by 0.04 × 10²¹ V/m² where it is small."]}, "run_times": {"this_property": ["r²SCAN single point with electric field gradients (11 atoms, 588 k-points): 27 s on 16 vCPUs (Intel Xeon).", "r²SCAN single point with electric field gradients (11 atoms, 288 k-points): 26 s on 4 vCPUs (Intel Xeon).", "r²SCAN single point (11 atoms, 288 k-points): 61 s on 4 vCPUs (Intel Xeon).", "Together these used 13 vCPU-minutes."]}}